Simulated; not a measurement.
{"formula": "La2Sc3Si4", "space_group": "P2_1/c", "property": "plasma frequency and Fermi velocity", "method": {"name": "r²SCAN", "program": "The DFT code and BoltzTraP2 26.3.1", "known_error": "In our tests on 28 metals, its plasma frequencies missed the measured ones by 13% in the median and were mostly too high, most of all in the magnets Fe and FeSn, at 1.7 and 2.6 times the measured."}, "notes": ["BoltzTraP2 interpolated the bands from 413 irreducible k-points. The sums over the Fermi surface are at 300 K, without spin–orbit coupling. The plasma frequency is Drude's, unscreened. All electrons are taken to have one mean free path λ, which isn't calculated. Correlations that make electrons heavier are left out."], "values": {"plasma_frequency_eV": 1.84, "rms_fermi_velocity_1e5_m_per_s": 1.86, "resistivity_times_mean_free_path_1e-16_ohm_m2": 28.5, "lowest_plasma_frequency_eV": 1.6, "highest_plasma_frequency_eV": 2.01, "resistivity_times_mean_free_path_along_best_axis_1e-16_ohm_m2": 23.8, "resistivity_times_mean_free_path_along_worst_axis_1e-16_ohm_m2": 37.0}, "structure": {"cell": {"a": 7.557, "b": 7.609, "c": 7.309, "beta": 108.06}, "sites": [["La", "4e", 0.3064, 0.1705, 0.4267], ["Sc", "2a", 0, 0, 0], ["Sc", "4e", 0.2463, 0.675, 0.2472], ["Si", "4e", 0.001, 0.1224, 0.629], ["Si", "4e", 0.4203, 0.5375, 0.6226]], "relaxed_in": "r²SCAN", "starting_structure": "a calculated one from the Alexandria database"}, "ground_state": {"method": "r²SCAN", "program": "dft", "energy_above_hull_meV_per_atom": 0, "magnetic_order": "none"}, "notes_on_the_results": {"notes": ["The plasma frequency is 2.01 eV along b, 1.87 along [10−1] and 1.60 along [101], with a root mean square of 1.84. On their own k-mesh, these sums have 0.83 states per eV and atom at the Fermi level.", "The resistivity times λ is 23.8 × 10⁻¹⁶ Ω m² along b, 27.7 at 2° from [10−1] and 37.0 at 4° from [101], with a harmonic mean of 28.5."]}, "run_times": {"this_property": ["r²SCAN single point with band energies, 5 runs (18 atoms, 126 k-points): from 27 s (bands at 64 k-points) to 46 s (bands at 320 k-points) on 16 vCPUs (AMD EPYC), summing to 3.1 min.", "BoltzTraP2, band interpolation and Boltzmann transport, 3 runs (18 atoms): from 3 s (8 bands, 64 irreducible k-points) to 4 s (9 bands, 413 irreducible k-points) on 4 vCPUs (AMD EPYC), summing to 10 s.", "Together these used 51 vCPU-minutes."]}}